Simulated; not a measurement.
{"formula": "PbTi3O7", "space_group": "P2_1/m", "property": "point defect", "of": {"defect": "O vacancy", "site": ["O", "2e", 0.8324, 0.25, 0.9443]}, "method": {"name": "r²SCAN supercell at one k-point, searched from several starting structures in PBEsol, corrected for its size, and set against HSE06's band edges", "program": "VASP 6.6.1, with our DFT code for the band edges and the permittivity, and pydefect 0.10.1 for the correction", "known_error": "Seven anion vacancies' levels were 0.6 eV from measured ones on average; formation energies were 0.5 eV off for Schottky and Frenkel pairs, nearly all in halides, and a like calculation of neutral oxygen vacancies was 0.8 eV off."}, "notes": ["In such a compound of Pb and Ti, HSE06's gap may be too wide as well as too narrow, and the levels' depths err with it. The edges' error also passes into the formation energies of charged states, and of those with a shallow or localised carrier.", "The remaining notes are on the crystal's structure and ground state.", "The gap in r²SCAN is typically 20 to 30% too narrow, by our tests."], "caution": "Some of these results are doubtful; see the notes after them.", "structure": {"cell": {"a": 6.608, "b": 3.805, "c": 10.756, "beta": 98.2}, "sites": [["Pb", "2e", 0.0043, 0.25, 0.1503], ["Ti", "2e", 0.2537, 0.25, 0.6553], ["Ti", "2e", 0.5516, 0.25, 0.8986], ["Ti", "2e", 0.6942, 0.25, 0.5653], ["O", "2e", 0.2505, 0.25, 0.8237], ["O", "2e", 0.3556, 0.25, 0.4788], ["O", "2e", 0.4739, 0.25, 0.0732], ["O", "2e", 0.566, 0.25, 0.7143], ["O", "2e", 0.7444, 0.25, 0.383], ["O", "2e", 0.8324, 0.25, 0.9443], ["O", "2e", 0.9552, 0.25, 0.6291]], "relaxed_in": "r²SCAN", "starting_structure": "a calculated one from the Materials Project"}, "values": {"host_band_gap_eV": 3.31, "stable_charges": [2, 0], "further_charges_may_be_stable": true, "transition_levels": [{"charges": "+2/0", "above_valence_band_eV": 2.55, "below_conduction_band_eV": 0.77}], "formation_energy_with_fermi_level_at_valence_band_top_eV": {"+2": -3.31, "+1": -0.72, "0": 1.78}, "formation_energy_with_fermi_level_in_mid_gap_eV": 0.01, "growth_for_these_energies": {"favours_the_defect": "most", "chemical_potentials_from_elements_at_0_K_eV": {"O": -2.83}, "in_equilibrium_with": ["elemental Pb", "solid TiO₂ from the Materials Project"]}, "opposite_growth": {"chemical_potentials_from_elements_at_0_K_eV": {"O": -1.1}, "in_equilibrium_with": ["O₂ gas at 1000 K and 1 bar"], "adds_to_formation_energy_eV": 1.73}, "capture_of_a_carrier": {"charge_before": 0, "captures": "hole", "zero_phonon_line_eV": 2.51, "relaxation_energy_eV": 0.61, "mean_phonon_energy_meV": 45, "huang_rhys_factor": 13.5, "classical_barrier_to_nonradiative_capture_eV": 1.48, "emission_peak_if_radiative_eV": 1.9, "emission_width_at_300_K_eV": 0.47}}, "ground_state": {"method": "r²SCAN", "program": "our DFT code", "energy_above_hull_meV_per_atom": 0, "magnetic_order": "none"}, "notes_on_the_results": {"notes": ["Charges from +2 to 0 were calculated, in a supercell of 88 atoms whose images lie 10.1 Å apart. There, at one mean-value k-point, away from Γ, VASP relaxed seven defect structures with PBEsol, and then, with r²SCAN, the best at each charge that the defect held. A relaxation stops, often at its first step in the second functional, once it is predicted to gain under 4 meV more in the first or 8 meV in the second, and that gain is counted. One that runs out of steps may have up to 50 meV left. The size correction (after Kumagai and Oba) uses a static permittivity of 32 to 65 by axis. Of three sites it is on the one that is lowest at a charge of +2, by 0.51 and 1.79 eV in PBEsol. Its other charges were started only there, and on another site its levels may differ. Of the seven sites that O has, only three were calculated.", "Aligned by the mean electrostatic potential, HSE06's valence-band top lies 0.42 eV below r²SCAN's, and its conduction-band bottom 0.55 eV above r²SCAN's, whose gap is 2.35 eV with the supercell's settings. These values leave out spin–orbit coupling, which hardly changes the ground state's gap. Unless it is said below, a deep level stays put while those edges move, so its depth changes by that edge's shift.", "The level (+2/0) takes more than one electron at once, but there the charge +1 lies 0.04 eV higher, so near that a negative U isn't shown.", "At a charge of +2, its nearest Ti (at first 1.85 Å away) moves about 0.35 Å outwards. At a charge of 0, its nearest Ti (at first 1.85 Å away) moves about 0.15 Å outwards.", "At a charge of 0 the defect can capture a hole from the valence-band top, which frees 2.51 eV. The atoms then move, by 3.9 amu^½ Å in mass-weighted distance, and give 0.61 eV to phonons, so the emission peaks at 1.90 eV. Of that relaxation, 0.26 eV is the correction for the cell's size, mostly for the ions' polarisation beyond it. The motion and its forces are only those within the cell. By the forces that set off that motion, the phonons' mean energy is 45 meV, and so the Huang–Rhys factor is 14. That makes the band 0.39 eV wide at half its height in the cold, and 0.47 eV at 300 K. The two states' parabolas cross 1.5 eV up, which is the classical barrier to capture without light. Any error in HSE06's gap passes into these energies. This capture is at the level (+1/0), 2.51 eV above the valence-band top and 0.81 eV below the conduction-band bottom. That isn't among the levels above, since the state at a charge of +1 misses being stable by 0.04 eV where it comes nearest. In that state, with one unpaired electron and 43% of the atoms' spin on one Pb and one Ti, its nearest Ti (at first 1.85 Å away) moves about 0.25 Å outwards. Stiff modes rule the phonons' mean energy, so the Huang–Rhys factor is a lower bound. The hole is taken from its band's edge, though by this method it first traps itself in this crystal, by 0.41 eV, which would lower the zero-phonon line by as much. In our tests in GaN, this method's emission peaks were 0.15 to 0.9 eV too low.", "No run was made at a negative charge, since the search stops where PBEsol shows no level of the defect's own for more electrons, so such a state isn't ruled out.", "O₂ is taken as no richer than at 1000 K and 1 bar, and all else is at 0 K. With the Fermi level less than 1.65 eV above the valence-band top its energy is below zero, so it would form until it had pushed the Fermi level back."]}, "run_times": {"this_property": ["Our DFT code, r²SCAN single point (22 atoms, 36 k-points): 9 s on 4 vCPUs (AMD EPYC).", "Our DFT code, HSE06 single point with band energies (22 atoms, 36 k-points, bands at 5 k-points): 2.2 min on 16 vCPUs (AMD EPYC).", "Our DFT code, r²SCAN single point with band energies (22 atoms, 80 k-points, bands at 4 k-points): 13 s on 4 vCPUs (AMD EPYC).", "Our DFT code, r²SCAN DFPT Γ-point phonons, permittivity and Born charges with their ground state (22 atoms, 60 k-points, further k-points of its own for the field's response): 64 s on 16 vCPUs (AMD EPYC).", "pydefect, finite-size charge corrections, 13 runs: 2 to 9 s each on 4 vCPUs, summing to 47 s.", "Its runs, timed or not, include those on the perfect crystal, and any on an element, but not those behind its hull of competing phases."]}}